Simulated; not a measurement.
{"series": "Reductive elimination of H–iPr from MH(iPr), in the gas", "what_changes": "the central atom, M", "about": "These values are gathered from the members' own records, and the series may have further members that aren't given here. A pair of members is compared in the methods that have both. The methods disagree on it if two put it in opposite orders, each by more than any stated margin, and it's otherwise too close to tell if one is within that margin. Signs are counted likewise. A percentage is null where the mean size is within the margin. Agreement between methods doesn't show that they're right.", "quantities": [{"quantity": "the reaction's enthalpy at 298 K, in kJ/mol", "methods_and_checks": ["Single points, in Gaussian bases, on PBE0-D3(BJ) structures, with shared vibrational and spin–orbit terms. CCSD(T) is in a triple-zeta basis, with MP2's correction to quadruple zeta. A member may never have been made. The check that follows covers only the members that are marked as within it. On 16 measured enthalpies of reductive elimination (of H2, CH4, SiH4 or a halogen, mostly from groups 13 and 14), ωB97M-V is off by a mean of 11 kJ/mol (3.7%), and passes the marks that were set beforehand."], "members": [{"member": "ZnH(iPr)", "ωB97M-V": -56.2, "PBE0-D3(BJ)": -54.3, "r²SCAN-D4": -38.8, "ωB97M(2)": -52.4, "CCSD(T)": -43.2}, {"member": "SeH(iPr)", "ωB97M-V": 153.8, "PBE0-D3(BJ)": 166.4, "r²SCAN-D4": 166.9, "ωB97M(2)": 163.8, "CCSD(T)": 159.2}, {"member": "TeH(iPr)", "note": "Te has a degenerate ground state, whose spin–orbit lowering (about 27 kJ/mol to first order) is treated only roughly, and may be missed in part or wholly. Every method shares that error.", "ωB97M-V": 65.2, "PBE0-D3(BJ)": 78.7, "r²SCAN-D4": 73.5, "ωB97M(2)": 75.7, "CCSD(T)": 73.9}], "agreement": {"margin": 4.0, "all methods": {"on_each_member's_sign": {"agree": 3, "disagree": 0}, "on_each_pair's_order": {"agree": 3, "disagree": 0}}, "PBE0-D3(BJ) against ωB97M-V": {"on_each_member's_sign": {"agree": 3, "disagree": 0}, "on_each_pair's_order": {"agree": 3, "disagree": 0}, "mean_difference": 9.33, "mean_absolute_difference_as_percent_of_the_mean_size": 10.2, "mean_absolute_difference_in_changes_between_members_as_percent_of_their_mean_size": 5.5}, "r²SCAN-D4 against ωB97M-V": {"on_each_member's_sign": {"agree": 3, "disagree": 0}, "on_each_pair's_order": {"agree": 3, "disagree": 0}, "mean_difference": 12.9, "mean_absolute_difference_as_percent_of_the_mean_size": 14.1, "mean_absolute_difference_in_changes_between_members_as_percent_of_their_mean_size": 4.3}, "ωB97M(2) against ωB97M-V": {"on_each_member's_sign": {"agree": 3, "disagree": 0}, "on_each_pair's_order": {"agree": 3, "disagree": 0}, "mean_difference": 8.1, "mean_absolute_difference_as_percent_of_the_mean_size": 8.8, "mean_absolute_difference_in_changes_between_members_as_percent_of_their_mean_size": 3.2}, "CCSD(T) against ωB97M-V": {"on_each_member's_sign": {"agree": 3, "disagree": 0}, "on_each_pair's_order": {"agree": 3, "disagree": 0}, "mean_difference": 9.03, "mean_absolute_difference_as_percent_of_the_mean_size": 9.8, "mean_absolute_difference_in_changes_between_members_as_percent_of_their_mean_size": 3.6}}}]}